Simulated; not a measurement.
{"formula": "Ba3MnTi2O9", "space_group": "P6_3mc", "property": "electric field gradients and quadrupole couplings", "method": {"name": "r²SCAN+U (U = 1.7 eV on Mn and 1.4 eV on Ti)", "program": "dft", "known_error": "In our tests on 74 crystals, none a known magnet or with a U, 83 quadrupole couplings lay typically 10% from the measured ones, but small ones can be far off, and in four salts with nearly degenerate d orbitals Fe's Mössbauer splittings were mostly 1.6 to 3 times too large."}, "notes": ["The gradients are for atoms at rest. Vzz is the tensor's principal value of largest size. A coupling is the size of eQVzz/h, for the isotope's tabulated quadrupole moment Q (Stone, IAEA, INDC(NDS)-0833, 2021). A site's number counts its element's sites in the structure's order.", "The gradients are those of the magnetic state, whose order, uneven filling of the orbitals or slight distortion can give a site a gradient or an asymmetry that the structure's symmetry forbids. Where it makes a site's atoms differ, the largest is given. An NQR line leaves out the hyperfine field of that order, which would split it.", "The remaining notes are on the crystal's structure and ground state.", "In our tests on oxides, the gap in r²SCAN with a U missed measured ones by 0.5 eV on average, and was about as often too wide as too narrow.", "r²SCAN+U can choose the wrong magnetic order, or give one to a crystal that really has none."], "values": {"sites": {"Ba1": {"Vzz_1e21_V_per_m2": 1.34, "asymmetry": 0.01, "isotope": "137Ba", "quadrupole_coupling_size_MHz": 7.62, "highest_NQR_line_MHz": 3.81}, "Ba2": {"Vzz_1e21_V_per_m2": 2.63, "asymmetry": 0.0, "isotope": "137Ba", "quadrupole_coupling_size_MHz": 15.0, "highest_NQR_line_MHz": 7.51}, "Ba3": {"Vzz_1e21_V_per_m2": 5.12, "asymmetry": 0.0, "isotope": "137Ba", "quadrupole_coupling_size_MHz": 29.2, "highest_NQR_line_MHz": 14.6}, "Mn": {"Vzz_1e21_V_per_m2": -1.15, "asymmetry": 0.01, "Vzz_axis": "along c", "isotope": "55Mn", "quadrupole_coupling_size_MHz": 9.17, "highest_NQR_line_MHz": 2.75}, "Ti1": {"Vzz_1e21_V_per_m2": 1.32, "asymmetry": 0.0, "isotope": "49Ti", "quadrupole_coupling_size_MHz": 7.89, "highest_NQR_line_MHz": 1.69}, "Ti2": {"Vzz_1e21_V_per_m2": 0.148, "asymmetry": 0.0, "isotope": "49Ti", "quadrupole_coupling_size_MHz": 0.884, "highest_NQR_line_MHz": 0.189}, "O1": {"Vzz_1e21_V_per_m2": 2.29, "asymmetry": 0.23, "isotope": "17O", "quadrupole_coupling_size_MHz": 1.42, "highest_NQR_line_MHz": 0.421}, "O2": {"Vzz_1e21_V_per_m2": 5.65, "asymmetry": 0.06, "isotope": "17O", "quadrupole_coupling_size_MHz": 3.5, "highest_NQR_line_MHz": 1.05}, "O3": {"Vzz_1e21_V_per_m2": 8.39, "asymmetry": 0.51, "isotope": "17O", "quadrupole_coupling_size_MHz": 5.19, "highest_NQR_line_MHz": 1.49}}}, "structure": {"cell": {"a": 5.696, "c": 13.942}, "sites": [["Ba", "2a", 0, 0, 0], ["Ba", "2b", "1/3", "2/3", 0.1533], ["Ba", "2b", "1/3", "2/3", 0.8403], ["Mn", "2b", "1/3", "2/3", 0.5918], ["Ti", "2a", 0, 0, 0.2439], ["Ti", "2b", "1/3", "2/3", 0.4009], ["O", "6c", 0.1661, 0.8339, 0.3345], ["O", "6c", 0.1662, 0.8338, 0.6725], ["O", "6c", 0.48, 0.52, 0.5068]], "relaxed_in": "r²SCAN+U (U = 1.7 eV on Mn and 1.4 eV on Ti)", "starting_structure": "a calculated one from the Open Quantum Materials Database"}, "ground_state": {"method": "r²SCAN+U", "program": "dft", "energy_above_hull_meV_per_atom": 2, "magnetic_order": "antiferromagnetic"}, "notes_on_the_results": {"notes": ["By Löwdin's projections, Mn's d orbitals hold 5.00 electrons, and dxy + dx²−y² − (dxz + dyz)/2 − dz² is 0.00, with z along the axis of Vzz. These counts move charge from anions to cations, so they compare only between sites with like neighbours, and to about 0.03 electron. A positive imbalance makes Vzz more positive, but uneven p orbitals, which aren't counted, often outweigh it."]}, "run_times": {"this_property": ["r²SCAN+U single point with electric field gradients (60 atoms, 72 k-points, spin-polarised): 4.1 min on 16 vCPUs (AMD EPYC).", "r²SCAN+U single point (60 atoms, 72 k-points, spin-polarised): 5.3 min on 16 vCPUs (AMD EPYC).", "Together these used 2.5 vCPU-hours."]}}